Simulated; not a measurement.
{"formula": "Mg6RhAg2", "space_group": "P-3m1", "property": "electric field gradients and quadrupole couplings", "method": {"name": "r²SCAN", "program": "dft", "known_error": "In our tests on 74 crystals, 83 quadrupole couplings of various elements lay typically 10% from the measured ones, and within 25% four times in five, though small ones can be far off."}, "notes": ["The gradients are for atoms at rest. Vzz is the tensor's principal value of largest size. A coupling is the size of eQVzz/h, for the isotope's tabulated quadrupole moment Q (Stone, IAEA, INDC(NDS)-0833, 2021). A site's number counts its element's sites in the structure's order."], "caution": "Some of these results are doubtful; see the notes after them.", "values": {"sites": {"Mg1": {"Vzz_1e21_V_per_m2": -0.35, "asymmetry": 0.0, "Vzz_axis": "along c (towards a neighbouring Rh)", "isotope": "25Mg", "quadrupole_coupling_size_MHz": 1.69, "highest_NQR_line_MHz": 0.506}, "Mg2": {"Vzz_1e21_V_per_m2": 0.82, "asymmetry": 0.0, "Vzz_axis": "along c (along its bonds to Ag and Mg)", "isotope": "25Mg", "quadrupole_coupling_size_MHz": 3.92, "highest_NQR_line_MHz": 1.18}, "Mg3": {"Vzz_1e21_V_per_m2": -0.38, "asymmetry": 0.0, "Vzz_axis": "along c (along its bonds to Ag and Mg)", "isotope": "25Mg", "quadrupole_coupling_size_MHz": 1.85, "highest_NQR_line_MHz": 0.554}, "Rh": {"Vzz_1e21_V_per_m2": 0.21, "asymmetry": 0.0}, "Ag": {"Vzz_1e21_V_per_m2": -0.83, "asymmetry": 0.0}}}, "structure": {"cell": {"a": 4.678, "c": 8.696}, "sites": [["Mg", "2c", 0, 0, 0.3009], ["Mg", "2d", "1/3", "2/3", 0.0874], ["Mg", "2d", "1/3", "2/3", 0.4431], ["Rh", "1a", 0, 0, 0], ["Ag", "2d", "1/3", "2/3", 0.7693]], "relaxed_in": "r²SCAN", "starting_structure": "a calculated one from the Alexandria database"}, "ground_state": {"method": "r²SCAN", "program": "dft", "energy_above_hull_meV_per_atom": 65, "magnetic_order": "none"}, "notes_on_the_results": {"notes": ["At Mg1, a coarser mesh of k-points changes the gradient by 7%.", "At Mg3, a coarser mesh of k-points changes the gradient by 5%.", "At Rh and Ag, a coarser mesh of k-points may change the gradient by up to a quarter, or by 0.04 × 10²¹ V/m² where it is small."]}, "run_times": {"this_property": ["r²SCAN single point with electric field gradients, 2 runs (9 atoms): 9 s (1,536 k-points) and 18 s (3,000 k-points) on 16 vCPUs."]}}